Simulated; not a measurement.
{"formula": "PrZn2", "space_group": "Imma", "property": "Raman spectrum", "method": {"name": "harmonic modes at Γ, from force constants by perturbation theory in r²SCAN", "program": "Our DFT code, with our own scripts for the modes and their symmetries", "known_error": "In our tests on 8 metals, half of 23 measured Raman lines were met within 2.1%, but three were 13 to 15% off."}, "notes": ["The lines' areas aren't calculated.", "The k-points can move a metal's low modes far: in our tests a denser mesh raised one by half in one metal, and made a large imaginary one real in another.", "Our tests of these vibrations against measurement had no crystal with a partly filled 4f shell in the core.", "The remaining notes are on the crystal's structure and ground state.", "Pr is calculated as trivalent, with its 4f electrons held in the core, so their moment and levels are left out. Its PAW file is pslibrary's, regenerated with an added f projector that was set by agreement with VASP."], "caution": "Some of these results are doubtful; see the notes after them.", "values": {"lines_allowed_by_symmetry": 9, "strongest_line_cm-1": null, "strongest_line_percent_of_area": null, "strongest_line_efficiency_1e-9_per_cm_per_sr": null, "total_efficiency_1e-9_per_cm_per_sr": null, "lines": [{"frequency_cm-1": 58, "symmetry": "Ag", "kinetic_energy_and_motion": "Pr 62%, Zn 38%"}, {"frequency_cm-1": 77, "symmetry": "B3g", "kinetic_energy_and_motion": "Pr 76%, Zn 24%"}, {"frequency_cm-1": 97, "symmetry": "B2g", "kinetic_energy_and_motion": "Pr 94%"}, {"frequency_cm-1": 108, "symmetry": "B1g", "kinetic_energy_and_motion": "Zn 100%"}, {"frequency_cm-1": 114, "symmetry": "B3g", "kinetic_energy_and_motion": "Zn 100%"}, {"frequency_cm-1": 138, "symmetry": "Ag", "kinetic_energy_and_motion": "Zn 63%, Pr 37%"}, {"frequency_cm-1": 163, "symmetry": "B3g", "kinetic_energy_and_motion": "Zn 76%, Pr 24%"}, {"frequency_cm-1": 174, "symmetry": "Ag", "kinetic_energy_and_motion": "Zn 99%"}, {"frequency_cm-1": 177, "symmetry": "B2g", "kinetic_energy_and_motion": "Zn 94%"}], "optical_modes_by_where_symmetry_allows_them": {"Raman": "3Ag + B1g + 2B2g + 3B3g", "infrared": "2B1u + 2B2u + B3u", "neither Raman nor infrared": "Au"}}, "structure": {"cell": {"a": 4.597, "b": 7.521, "c": 7.465}, "sites": [["Pr", "4e", 0, 0.25, 0.0399], ["Zn", "8h", 0, 0.058, 0.6646]], "relaxed_in": "r²SCAN", "starting_structure": "a calculated one from the Materials Project"}, "ground_state": {"method": "r²SCAN", "program": "our DFT code", "energy_above_hull_meV_per_atom": 0, "magnetic_order_without_4f_moments": "none"}, "notes_on_the_results": {"notes": ["In r²SCAN the crystal has no gap, so any laser would be in resonance.", "A separate calculation of its harmonic spectrum, by frozen waves, found no imaginary mode at its own wavevectors.", "The remaining notes are on the crystal's structure and ground state.", "Only estimates put some other structures of this formula higher, so one may still be lower. They rest partly on a stored DFT result in VASP's r²SCAN, shifted by a fit to the scale of our DFT code's r²SCAN, and partly on a structure that a learned potential relaxed, and DFT didn't."]}, "run_times": {"this_property": ["Our DFT code, r²SCAN DFPT Γ-point phonons with their ground state (6 atoms, 768 k-points): 3.9 min on 16 vCPUs (Intel Xeon)."]}}